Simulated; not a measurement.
{"material": "amorphous Si₉₁Al₉ oxide", "family": "silicate glasses and oxynitrides", "design": {"base": "Si", "second": "Al", "second_percent": 9, "third": null, "third_percent": 0, "fourth": null, "fourth_percent": 0, "nitrogen": 0}, "nominal_atomic_percent": {"Al": 3.05, "O": 66.16, "Si": 30.8}, "method": "One cell of this glass, which learned potentials quenched from the melt and DFT then relaxed. One cell's values scatter about the glass's. Springs kept the hot anions from pairing. So fast a quench leaves more disorder than a real glass has, and the composition may really crystallise or unmix. VASP then calculated the cells in r²SCAN+rVV10 at one k-point, without spin. A cell counts as relaxed if no force is over 0.15 eV/Å. A learned potential proposes how the ions follow a strain or a field, and directions in which it slides are pinned. That can leave one cell's modulus a fifth too high. The moduli are Voigt's averages, an upper bound. Neighbours are counted within 1.32 times the cation's usual distance to its three nearest anions, and their means are over the cations. The mean bond length averages each kind of bond's median. The formation energy is from the elements' crystals and molecules, whose runs had their own cutoff and k-meshes, with no correction. The electrons' responses are plain r²SCAN's. The spectrum is of independent electrons on a finer mesh, with the empty bands raised by HSE06's shift. Tauc's line is fitted where α is 30,000 to 200,000 per cm, and no gap is given where it ends well below the cells' lowest transitions. The index is at 633 nm, from ε∞ in a finite field, with that spectrum's dispersion.", "check_against_measurements": {"summary": "Against measurements on dense films and bulk glasses of oxides and oxynitrides, this method's mean error, and its root-mean-square error in a change, were: density 1% low and 5% (45 cases); Young's modulus 18% low and 21% (29 cases); index 1% high and 3% (34 cases); dielectric constant κ 3% low and 37% (76 cases); Tauc gap 13% low and 23% (31 cases, and 1 with no value). Over amorphous materials of all sorts, they were 1% high and 2% for 50 bond lengths, and 1% high and 13% for 53 coordination numbers. No formation energy or thermal conductivity was compared.", "properties": {"density": {"bar": "met", "least_change_taken_as_resolved": "12%"}, "Young's modulus": {"bar": "missed, with an error in a change of 21% (23% among films), against a bar of 11% and 64% for predicting no change", "least_change_taken_as_resolved": "26%"}, "refractive index": {"bar": "missed, with an error in a change of 4.1% among films, against a bar of 3.5% and 19% for predicting no change", "least_change_taken_as_resolved": "7%"}, "dielectric constant κ": {"bar": "missed, with an error in a change of 37% (45% among films), against a bar of 15% and 90% for predicting no change", "least_change_taken_as_resolved": "45%"}, "Tauc gap": {"bar": "missed, with an error in a change of 23%, against a bar of 9% and 39% for predicting no change", "least_change_taken_as_resolved": "26%"}, "mean bond length": {"bar": "missed, with an error in a change of 2.7% among films, against a bar of 2% and 22% for predicting no change", "least_change_taken_as_resolved": "4%"}, "mean coordination number": {"bar": "missed, with an error in a change of 13% (15% among films), against a bar of 10% and 69% for predicting no change", "least_change_taken_as_resolved": "17%"}}}, "atoms_in_the_cell": {"Al": 2, "O": 65, "Si": 31}, "density_g_per_cm3": 2.264, "youngs_modulus_gpa": 62.538, "mean_coordination": 3.97, "mean_bond_length_angstrom": 1.628, "formation_energy_ev_per_atom": -2.975, "bulk_modulus_gpa": 32.611, "shear_modulus_gpa": 26.49, "failures": [], "structure_from_the_learned_potential": {"cubic_cell_side_angstrom": 11.322, "positions_angstrom": {"Al": [[9.802, 8.228, 5.413], [10.06, 0.739, 7.33]], "O": [[9.903, 1.272, 2.996], [4.742, 9.444, 9.024], [8.425, 0.45, 7.869], [9.855, 6.197, 0.332], [4.025, 8.848, 1.978], [5.948, 1.29, 7.306], [11.137, 10.83, 7.896], [3.824, 0.131, 2.028], [0.348, 2.577, 4.509], [4.064, 2.152, 9.265], [2.066, 4.576, 7.107], [8.455, 8.912, 4.634], [2.231, 0.851, 5.263], [8.042, 7.953, 11.227], [4.019, 5.702, 5.558], [1.292, 6.185, 9.043], [4.079, 10.412, 5.829], [10.807, 7.163, 4.56], [8.295, 5.479, 5.305], [7.037, 3.511, 6.403], [7.219, 1.615, 2.906], [2.253, 2.021, 2.845], [1.726, 10.019, 1.187], [8.624, 1.325, 0.723], [1.118, 3.628, 9.46], [10.499, 8.963, 0.407], [7.361, 5.439, 10.705], [8.268, 10.617, 2.539], [9.889, 0.954, 5.609], [4.486, 3.458, 7.006], [6.091, 3.839, 9.102], [1.538, 9.74, 6.199], [1.267, 7.765, 11.13], [6.278, 6.051, 6.776], [8.457, 3.16, 10.111], [8.221, 5.002, 8.14], [3.087, 2.113, 0.388], [5.39, 8.152, 5.425], [11.153, 5.538, 2.475], [0.754, 8.003, 2.364], [6.643, 8.645, 2.558], [10.949, 2.114, 7.959], [3.54, 4.719, 9.162], [3.913, 11.276, 10.558], [5.413, 2.098, 4.835], [10.56, 8.536, 6.884], [6.459, 10.1, 7.018], [9.98, 3.614, 0.92], [9.497, 7.669, 2.337], [3.381, 7.481, 9.938], [4.823, 2.569, 2.335], [2.454, 10.017, 3.76], [6.33, 10.389, 4.416], [6.42, 11.283, 9.475], [6.051, 7.255, 9.467], [8.638, 5.123, 2.564], [2.827, 3.42, 4.903], [6.672, 4.038, 3.7], [9.169, 3.265, 4.424], [5.698, 7.139, 0.723], [1.688, 1.125, 9.61], [10.73, 1.847, 10.55], [4.178, 7.338, 7.55], [5.761, 9.714, 0.209], [1.312, 8.749, 8.62]], "Si": [[1.942, 4.775, 8.726], [3.271, 4.369, 6.082], [4.62, 7.858, 9.007], [0.427, 2.14, 9.323], [0.454, 9.472, 7.419], [6.901, 0.084, 7.918], [7.515, 5.039, 6.672], [7.487, 9.615, 3.553], [5.521, 8.617, 1.403], [0.728, 8.76, 0.929], [4.57, 3.559, 8.776], [3.509, 1.714, 1.894], [5.804, 2.507, 6.325], [1.885, 2.178, 4.402], [9.43, 2.473, 11.228], [10.162, 1.98, 4.441], [9.437, 7.751, 0.703], [8.228, 4.476, 3.976], [2.991, 10.075, 2.24], [4.981, 6.839, 6.257], [8.517, 0.866, 2.276], [6.04, 2.576, 3.392], [6.8, 6.945, 10.871], [10.911, 7.075, 2.99], [5.241, 10.447, 10.183], [7.585, 4.365, 9.518], [2.557, 10.572, 5.282], [9.91, 5.081, 1.531], [5.558, 9.779, 5.703], [1.79, 7.604, 9.637], [3.122, 1.321, 10.296]]}}, "structure_relaxed_by_dft": {"cubic_cell_side_angstrom": 11.294, "positions_angstrom": {"Al": [[9.776, 8.207, 5.418], [10.031, 0.754, 7.304]], "O": [[9.882, 1.27, 2.972], [4.733, 9.418, 8.986], [8.403, 0.493, 7.857], [9.852, 6.192, 0.319], [4.004, 8.813, 1.986], [5.912, 1.281, 7.295], [11.091, 10.818, 7.904], [3.836, 0.131, 2.027], [0.338, 2.584, 4.497], [4.058, 2.151, 9.236], [2.062, 4.585, 7.088], [8.439, 8.894, 4.631], [2.221, 0.861, 5.269], [8.015, 7.932, 11.205], [4.013, 5.693, 5.519], [1.279, 6.176, 9.044], [4.076, 10.397, 5.848], [10.77, 7.131, 4.568], [8.276, 5.469, 5.283], [7.021, 3.491, 6.384], [7.202, 1.618, 2.881], [2.238, 2.002, 2.835], [1.719, 10.02, 1.206], [8.61, 1.304, 0.701], [1.136, 3.609, 9.436], [10.464, 8.968, 0.424], [7.356, 5.411, 10.684], [8.246, 10.582, 2.524], [9.863, 0.931, 5.578], [4.474, 3.459, 6.982], [6.087, 3.828, 9.069], [1.528, 9.734, 6.207], [1.257, 7.754, 11.133], [6.258, 6.021, 6.765], [8.447, 3.132, 10.067], [8.22, 4.99, 8.115], [3.056, 2.095, 0.374], [5.39, 8.14, 5.416], [11.129, 5.518, 2.472], [0.744, 8.0, 2.384], [6.622, 8.609, 2.561], [10.928, 2.134, 7.907], [3.543, 4.727, 9.137], [3.901, 11.238, 10.528], [5.395, 2.082, 4.813], [10.533, 8.523, 6.887], [6.468, 10.076, 7.008], [9.97, 3.598, 0.891], [9.468, 7.639, 2.336], [3.372, 7.47, 9.935], [4.803, 2.575, 2.311], [2.462, 10.001, 3.774], [6.313, 10.379, 4.404], [6.414, 11.252, 9.467], [6.034, 7.223, 9.444], [8.613, 5.097, 2.532], [2.821, 3.411, 4.886], [6.641, 4.037, 3.687], [9.129, 3.25, 4.41], [5.676, 7.097, 0.729], [1.693, 1.104, 9.539], [10.719, 1.816, 10.5], [4.159, 7.304, 7.531], [5.74, 9.666, 0.209], [1.306, 8.744, 8.627]], "Si": [[1.941, 4.774, 8.709], [3.259, 4.371, 6.054], [4.603, 7.83, 8.986], [0.437, 2.128, 9.273], [0.45, 9.464, 7.427], [6.887, 0.093, 7.91], [7.502, 5.019, 6.651], [7.465, 9.589, 3.545], [5.498, 8.575, 1.406], [0.72, 8.761, 0.95], [4.564, 3.559, 8.75], [3.494, 1.71, 1.88], [5.781, 2.493, 6.304], [1.874, 2.176, 4.391], [9.422, 2.448, 11.181], [10.132, 1.975, 4.42], [9.414, 7.739, 0.699], [8.2, 4.469, 3.953], [2.99, 10.056, 2.251], [4.97, 6.821, 6.235], [8.495, 0.858, 2.256], [6.017, 2.573, 3.37], [6.781, 6.913, 10.85], [10.884, 7.051, 2.997], [5.228, 10.41, 10.158], [7.581, 4.347, 9.489], [2.557, 10.559, 5.295], [9.896, 5.062, 1.51], [5.553, 9.764, 5.7], [1.781, 7.593, 9.639], [3.114, 1.307, 10.252]]}}, "run_times": ["melt and quench on the learned potential PET-MAD-S 1.6 (with VASP's single points, to correct its pressure), 6 runs (98 to 103 atoms): 4,566 to 10,377 s each on 4 vCPUs (AMD EPYC).", "r²SCAN+rVV10 relaxation in VASP, 6 runs (98 to 103 atoms): 283 to 410 s each on 16 vCPUs (AMD EPYC).", "r²SCAN response to a field in VASP, 4 runs (98 to 103 atoms): 972 to 3,811 s each on 16 vCPUs (AMD EPYC).", "r²SCAN response to a field in VASP (again, by damped steps, as the Born charges had missed their sum rule), 4 runs (98 to 103 atoms): 1,854 to 3,002 s each on 16 vCPUs (AMD EPYC).", "r²SCAN+rVV10 force constants in VASP, 4 runs (98 to 103 atoms): 431 to 641 s each on 16 vCPUs (AMD EPYC, Intel Xeon).", "r²SCAN+rVV10 elastic constants in VASP, 6 runs (98 to 103 atoms): 645 to 1,342 s each on 16 vCPUs (AMD EPYC).", "HSE06 levels in VASP, 4 runs (98 to 103 atoms): 143 to 332 s each on 16 vCPUs (AMD EPYC).", "r²SCAN optical spectrum in VASP, 4 runs (98 to 103 atoms): 437 to 675 s each on 16 vCPUs (AMD EPYC)."]}